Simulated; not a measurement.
{"material": "amorphous Mg₂Ta₂O₇ on GaN", "family": "amorphous insulators on GaN and silicon carbide", "design": {"channel": "GaN", "host": "Mg", "guest": "Ta", "share": 0.5, "nitrogen": 0}, "what": "one periodic stack of amorphous Mg₂Ta₂O₇ and GaN(0001), with two interfaces", "formula": "Ga120Mg20Ta20H18N120O79", "method": "Quenched from the melt with the learned potential PET-MAD, and partly relaxed in r²SCAN with the channel's inner planes held. The barriers use this stack's line-up, HSE06 edges for the channel, and dielectric-dependent PBE0 edges for the vibrating glass. The channel is two mirrored halves, whose backs are capped with hydrogen and face each other across a gap.", "check_against_measurements": {"summary": "Barriers for holes were compared with 18 photoemission values from three groups, mostly of simple oxides on GaN. A change of insulator within one group's values was 0.63 eV off, against 1.03 eV for predicting no change, but among the metal oxides alone it was hardly better than predicting no change. Barriers for electrons failed the same check (1.6 eV off, no better than no change), and oxynitrides, the interface's own dipole and the other properties are unchecked.", "properties": {"barrier for holes": {"bar": "missed, with an error in a change of 0.63 eV, where 0.5 was allowed and predicting no change gives 1.03", "least_change_taken_as_resolved": "0.65 eV"}}, "failed": {"barrier for electrons": "an error in a change of 1.63 eV, against a bar of 0.50 and 1.60 for predicting no change"}}, "known_limit": "Against 12 measured cases on GaN and SiC, ten of this method's conduction edges were within about 0.8 eV, as often high as low. MgO's was about 3 eV too low, and that of an oxide of Al and Ti 1.5 eV too high. So a change in the barrier for electrons between insulators was no better than predicting none.", "caveats": ["By our own rule, a cell is partly crystallised if its cations' strongest Bragg peak is over half a perfect crystal's. Glassy ones have 0.15 to 0.4 of it, and some lie between.", "The hybrid's gaps of these glasses can miss those of real films by about 2 eV either way. Silica's is 9.9 eV against a measured 8.9 (Afanas'ev and Stesmans, 2000), and MgO's barriers on GaN are 2.3 eV for holes and 0.1 for electrons, against a measured 1.2 and 2.8 (Supardan and colleagues, 2019)."], "against_photoemission": "This very pair wasn't compared. In the check's MgO on GaN, the insulator's conduction edge over the channel's valence edge is 2.91 eV below one group's measured value, and the barrier for holes is 1.12 eV above one group's measured value. In the check's Ta₂O₅ on GaN, the insulator's conduction edge over the channel's valence edge is 0.78 eV above one group's measured value, and the barrier for holes is 0.44 eV above one group's measured value. This design may miss by another amount.", "quench_ps": 13.8, "partly_crystallised": false, "strongest_bragg_peak_of_the_cations": 0.263, "barriers_ev": {"electrons": 1.744, "holes": 1.395}, "r2scan_gap_at_one_k_point_ev": 2.088, "largest_force_left_ev_angstrom": 0.157, "structure_from_learned_potential": {"lattice_angstrom": [[9.567, 5.524, 0.0], [-9.567, 5.524, 0.0], [0.0, 0.0, 46.273]], "sites_fractional": [["Ga", 0.9976, 0.5057, 0.6045], ["Ga", 0.1722, 0.8399, 0.6087], ["Ga", 0.0007, 0.0018, 0.6059], ["Ga", 0.1654, 0.3314, 0.602], ["Ga", 0.3265, 0.6645, 0.6072], ["Ga", 0.3328, 0.1666, 0.6068], ["Ga", 0.4999, 0.5029, 0.5985], ["Ga", 0.6651, 0.8413, 0.6079], ["Ga", 0.5007, 0.0046, 0.6104], ["Ga", 0.6645, 0.3361, 0.6051], ["Ga", 0.8345, 0.6726, 0.6064], ["Ga", 0.8355, 0.1794, 0.6073], ["N", 0.1659, 0.6708, 0.5922], ["N", 0.3375, 0.0027, 0.5927], ["N", 0.1657, 0.1641, 0.591], ["N", 0.3333, 0.5028, 0.5913], ["N", 0.4958, 0.8332, 0.5947], ["N", 0.4982, 0.3354, 0.5918], ["N", 0.6656, 0.6738, 0.5928], ["N", 0.8334, 0.0071, 0.5938], ["N", 0.665, 0.1691, 0.5926], ["N", 0.8293, 0.5052, 0.5916], ["N", 0.0032, 0.8362, 0.5929], ["N", 0.0013, 0.3397, 0.5916], ["Ga", 0.1667, 0.668, 0.5504], ["Ga", 0.3342, 0.9995, 0.5511], ["Ga", 0.1667, 0.165, 0.5496], ["Ga", 0.3322, 0.5012, 0.5489], ["Ga", 0.4993, 0.834, 0.5516], ["Ga", 0.4994, 0.3313, 0.5493], ["Ga", 0.6688, 0.6698, 0.5497], ["Ga", 0.8337, 0.0015, 0.5509], ["Ga", 0.6656, 0.1656, 0.5507], ["Ga", 0.8327, 0.5009, 0.5499], ["Ga", 0.0019, 0.834, 0.5507], ["Ga", 0.9988, 0.3337, 0.5497], ["N", 0.0, 0.5, 0.5364], ["N", 0.1667, 0.8333, 0.5364], ["N", 0.0, 0.0, 0.5364], ["N", 0.1667, 0.3333, 0.5364], ["N", 0.3333, 0.6667, 0.5364], ["N", 0.3333, 0.1667, 0.5364], ["N", 0.5, 0.5, 0.5364], ["N", 0.6667, 0.8333, 0.5364], ["N", 0.5, 0.0, 0.5364], ["N", 0.6667, 0.3333, 0.5364], ["N", 0.8333, 0.6667, 0.5364], ["N", 0.8333, 0.1667, 0.5364], ["Ga", 0.0, 0.5, 0.4941], ["Ga", 0.1667, 0.8333, 0.4941], ["Ga", 0.0, 0.0, 0.4941], ["Ga", 0.1667, 0.3333, 0.4941], ["Ga", 0.3333, 0.6667, 0.4941], ["Ga", 0.3333, 0.1667, 0.4941], ["Ga", 0.5, 0.5, 0.4941], ["Ga", 0.6667, 0.8333, 0.4941], ["Ga", 0.5, 0.0, 0.4941], ["Ga", 0.6667, 0.3333, 0.4941], ["Ga", 0.8333, 0.6667, 0.4941], ["Ga", 0.8333, 0.1667, 0.4941], ["N", 0.1667, 0.6667, 0.4803], ["N", 0.3333, 1.0, 0.4803], ["N", 0.1667, 0.1667, 0.4803], ["N", 0.3333, 0.5, 0.4803], ["N", 0.5, 0.8333, 0.4803], ["N", 0.5, 0.3333, 0.4803], ["N", 0.6667, 0.6667, 0.4803], ["N", 0.8333, 1.0, 0.4803], ["N", 0.6667, 0.1667, 0.4803], ["N", 0.8333, 0.5, 0.4803], ["N", 0.0, 0.8333, 0.4803], ["N", 1.0, 0.3333, 0.4803], ["Ga", 0.1667, 0.6667, 0.438], ["Ga", 0.3333, 1.0, 0.438], ["Ga", 0.1667, 0.1667, 0.438], ["Ga", 0.3333, 0.5, 0.438], ["Ga", 0.5, 0.8333, 0.438], ["Ga", 0.5, 0.3333, 0.438], ["Ga", 0.6667, 0.6667, 0.438], ["Ga", 0.8333, 1.0, 0.438], ["Ga", 0.6667, 0.1667, 0.438], ["Ga", 0.8333, 0.5, 0.438], ["Ga", 0.0, 0.8333, 0.438], ["Ga", 1.0, 0.3333, 0.438], ["N", 0.0, 0.5, 0.4241], ["N", 0.1667, 0.8333, 0.4241], ["N", 0.0, 0.0, 0.4241], ["N", 0.1667, 0.3333, 0.4241], ["N", 0.3333, 0.6667, 0.4241], ["N", 0.3333, 0.1667, 0.4241], ["N", 0.5, 0.5, 0.4241], ["N", 0.6667, 0.8333, 0.4241], ["N", 0.5, 0.0, 0.4241], ["N", 0.6667, 0.3333, 0.4241], ["N", 0.8333, 0.6667, 0.4241], ["N", 0.8333, 0.1667, 0.4241], ["Ga", 0.0, 0.5, 0.3818], ["Ga", 0.1667, 0.8333, 0.3818], ["Ga", 0.0, 0.0, 0.3818], ["Ga", 0.1667, 0.3333, 0.3818], ["Ga", 0.3333, 0.6667, 0.3818], ["Ga", 0.3333, 0.1667, 0.3818], ["Ga", 0.5, 0.5, 0.3818], ["Ga", 0.6667, 0.8333, 0.3818], ["Ga", 0.5, 0.0, 0.3818], ["Ga", 0.6667, 0.3333, 0.3818], ["Ga", 0.8333, 0.6667, 0.3818], ["Ga", 0.8333, 0.1667, 0.3818], ["N", 0.1667, 0.6667, 0.368], ["N", 0.3333, 1.0, 0.368], ["N", 0.1667, 0.1667, 0.368], ["N", 0.3333, 0.5, 0.368], ["N", 0.5, 0.8333, 0.368], ["N", 0.5, 0.3333, 0.368], ["N", 0.6667, 0.6667, 0.368], ["N", 0.8333, 1.0, 0.368], ["N", 0.6667, 0.1667, 0.368], ["N", 0.8333, 0.5, 0.368], ["N", 0.0, 0.8333, 0.368], ["N", 1.0, 0.3333, 0.368], ["H", 0.3333, 1.0, 0.346], ["H", 0.1667, 0.1667, 0.346], ["H", 0.3333, 0.5, 0.346], ["H", 0.5, 0.8333, 0.346], ["H", 0.6667, 0.6667, 0.346], ["H", 0.6667, 0.1667, 0.346], ["H", 0.8333, 0.5, 0.346], ["H", 0.0, 0.8333, 0.346], ["H", 1.0, 0.3333, 0.346], ["Ga", 0.9996, 0.5001, 0.0003], ["Ga", 0.1681, 0.8366, 0.0005], ["Ga", 0.0051, 0.0028, 0.9984], ["Ga", 0.1661, 0.3344, 0.0012], ["Ga", 0.3313, 0.6675, 0.0008], ["Ga", 0.3343, 0.1698, 0.9994], ["Ga", 0.4994, 0.502, 0.0022], ["Ga", 0.6659, 0.8343, 0.0066], ["Ga", 0.5003, 0.0009, 0.9962], ["Ga", 0.6661, 0.337, 0.9994], ["Ga", 0.8384, 0.6728, 0.9984], ["Ga", 0.8321, 0.1688, 0.0001], ["N", 0.1653, 0.6675, 0.0143], ["N", 0.3358, 0.0031, 0.013], ["N", 0.1682, 0.1697, 0.0141], ["N", 0.332, 0.5014, 0.015], ["N", 0.4985, 0.8334, 0.0141], ["N", 0.5006, 0.336, 0.0144], ["N", 0.6689, 0.6683, 0.0142], ["N", 0.8346, 0.0017, 0.0132], ["N", 0.665, 0.1687, 0.0128], ["N", 0.834, 0.5028, 0.0132], ["N", 0.0023, 0.8368, 0.0142], ["N", 0.9998, 0.3345, 0.0144], ["Ga", 0.166, 0.6667, 0.0562], ["Ga", 0.334, 0.0006, 0.0553], ["Ga", 0.1674, 0.1669, 0.0559], ["Ga", 0.3327, 0.5, 0.0566], ["Ga", 0.4982, 0.8337, 0.0566], ["Ga", 0.4999, 0.3328, 0.0562], ["Ga", 0.6676, 0.6656, 0.0568], ["Ga", 0.8358, 0.002, 0.0564], ["Ga", 0.6658, 0.1667, 0.0552], ["Ga", 0.8333, 0.5003, 0.0555], ["Ga", 0.0005, 0.8338, 0.0558], ["Ga", 0.0003, 0.334, 0.0563], ["N", 0.0, 0.5, 0.07], ["N", 0.1667, 0.8333, 0.07], ["N", 0.0, 0.0, 0.07], ["N", 0.1667, 0.3333, 0.07], ["N", 0.3333, 0.6667, 0.07], ["N", 0.3333, 0.1667, 0.07], ["N", 0.5, 0.5, 0.07], ["N", 0.6667, 0.8333, 0.07], ["N", 0.5, 0.0, 0.07], ["N", 0.6667, 0.3333, 0.07], ["N", 0.8333, 0.6667, 0.07], ["N", 0.8333, 0.1667, 0.07], ["Ga", 0.0, 0.5, 0.1123], ["Ga", 0.1667, 0.8333, 0.1123], ["Ga", 0.0, 0.0, 0.1123], ["Ga", 0.1667, 0.3333, 0.1123], ["Ga", 0.3333, 0.6667, 0.1123], ["Ga", 0.3333, 0.1667, 0.1123], ["Ga", 0.5, 0.5, 0.1123], ["Ga", 0.6667, 0.8333, 0.1123], ["Ga", 0.5, 0.0, 0.1123], ["Ga", 0.6667, 0.3333, 0.1123], ["Ga", 0.8333, 0.6667, 0.1123], ["Ga", 0.8333, 0.1667, 0.1123], ["N", 0.1667, 0.6667, 0.1261], ["N", 0.3333, 1.0, 0.1261], ["N", 0.1667, 0.1667, 0.1261], ["N", 0.3333, 0.5, 0.1261], ["N", 0.5, 0.8333, 0.1261], ["N", 0.5, 0.3333, 0.1261], ["N", 0.6667, 0.6667, 0.1261], ["N", 0.8333, 1.0, 0.1261], ["N", 0.6667, 0.1667, 0.1261], ["N", 0.8333, 0.5, 0.1261], ["N", 0.0, 0.8333, 0.1261], ["N", 1.0, 0.3333, 0.1261], ["Ga", 0.1667, 0.6667, 0.1684], ["Ga", 0.3333, 1.0, 0.1684], ["Ga", 0.1667, 0.1667, 0.1684], ["Ga", 0.3333, 0.5, 0.1684], ["Ga", 0.5, 0.8333, 0.1684], ["Ga", 0.5, 0.3333, 0.1684], ["Ga", 0.6667, 0.6667, 0.1684], ["Ga", 0.8333, 1.0, 0.1684], ["Ga", 0.6667, 0.1667, 0.1684], ["Ga", 0.8333, 0.5, 0.1684], ["Ga", 0.0, 0.8333, 0.1684], ["Ga", 1.0, 0.3333, 0.1684], ["N", 0.0, 0.5, 0.1822], ["N", 0.1667, 0.8333, 0.1822], ["N", 0.0, 0.0, 0.1822], ["N", 0.1667, 0.3333, 0.1822], ["N", 0.3333, 0.6667, 0.1822], ["N", 0.3333, 0.1667, 0.1822], ["N", 0.5, 0.5, 0.1822], ["N", 0.6667, 0.8333, 0.1822], ["N", 0.5, 0.0, 0.1822], ["N", 0.6667, 0.3333, 0.1822], ["N", 0.8333, 0.6667, 0.1822], ["N", 0.8333, 0.1667, 0.1822], ["Ga", 0.0, 0.5, 0.2245], ["Ga", 0.1667, 0.8333, 0.2245], ["Ga", 0.0, 0.0, 0.2245], ["Ga", 0.1667, 0.3333, 0.2245], ["Ga", 0.3333, 0.6667, 0.2245], ["Ga", 0.3333, 0.1667, 0.2245], ["Ga", 0.5, 0.5, 0.2245], ["Ga", 0.6667, 0.8333, 0.2245], ["Ga", 0.5, 0.0, 0.2245], ["Ga", 0.6667, 0.3333, 0.2245], ["Ga", 0.8333, 0.6667, 0.2245], ["Ga", 0.8333, 0.1667, 0.2245], ["N", 0.1667, 0.6667, 0.2383], ["N", 0.3333, 1.0, 0.2383], ["N", 0.1667, 0.1667, 0.2383], ["N", 0.3333, 0.5, 0.2383], ["N", 0.5, 0.8333, 0.2383], ["N", 0.5, 0.3333, 0.2383], ["N", 0.6667, 0.6667, 0.2383], ["N", 0.8333, 1.0, 0.2383], ["N", 0.6667, 0.1667, 0.2383], ["N", 0.8333, 0.5, 0.2383], ["N", 0.0, 0.8333, 0.2383], ["N", 1.0, 0.3333, 0.2383], ["H", 0.3333, 1.0, 0.2604], ["H", 0.1667, 0.1667, 0.2604], ["H", 0.3333, 0.5, 0.2604], ["H", 0.5, 0.8333, 0.2604], ["H", 0.6667, 0.6667, 0.2604], ["H", 0.6667, 0.1667, 0.2604], ["H", 0.8333, 0.5, 0.2604], ["H", 0.0, 0.8333, 0.2604], ["H", 1.0, 0.3333, 0.2604], ["O", 0.9725, 0.5166, 0.6437], ["O", 0.273, 0.6024, 0.6449], ["O", 0.6901, 0.5661, 0.806], ["Mg", 0.5367, 0.5529, 0.8859], ["O", 0.3469, 0.3476, 0.9181], ["Ta", 0.2681, 0.0964, 0.7316], ["O", 0.6285, 0.4802, 0.9123], ["O", 0.2761, 0.734, 0.85], ["Mg", 0.867, 0.7399, 0.818], ["O", 0.3987, 0.4609, 0.7968], ["O", 0.8006, 0.0759, 0.871], ["O", 0.3628, 0.5347, 0.8542], ["Mg", 0.9595, 0.8544, 0.9348], ["O", 0.8571, 0.1927, 0.9613], ["Mg", 0.1715, 0.1512, 0.6641], ["O", 0.2561, 0.7565, 0.7219], ["Mg", 0.9922, 0.2525, 0.8723], ["O", 0.037, 0.2205, 0.912], ["Ta", 0.6776, 0.4262, 0.8348], ["O", 0.1305, 0.1998, 0.8519], ["Ta", 0.6928, 0.8995, 0.7779], ["O", 0.4432, 0.0011, 0.819], ["O", 0.8188, 0.8569, 0.9079], ["O", 0.102, 0.4996, 0.6892], ["O", 0.7277, 0.2307, 0.6957], ["O", 0.1692, 0.8137, 0.9607], ["O", 0.6714, 0.2507, 0.8453], ["Mg", 0.1422, 0.662, 0.6639], ["O", 0.4283, 0.0484, 0.7163], ["O", 0.5071, 0.9751, 0.959], ["O", 0.8479, 0.3095, 0.9059], ["O", 0.2997, 0.7601, 0.7777], ["O", 0.6712, 0.3601, 0.6449], ["O", 0.4049, 0.2841, 0.7374], ["Ta", 0.8338, 0.8624, 0.6674], ["Mg", 0.4395, 0.9664, 0.922], ["Mg", 0.1639, 0.1699, 0.9363], ["O", 0.1025, 0.1002, 0.742], ["O", 0.4808, 0.5171, 0.9628], ["O", 0.0491, 0.5587, 0.7615], ["Mg", 0.35, 0.0158, 0.6666], ["O", 0.1682, 0.3434, 0.9603], ["Ta", 0.6304, 0.1616, 0.8026], ["O", 0.2806, 0.7653, 0.9068], ["O", 0.0053, 0.3143, 0.7398], ["O", 0.1788, 0.3126, 0.6408], ["Mg", 0.1422, 0.5346, 0.7286], ["Ta", 0.8146, 0.3774, 0.6674], ["O", 0.3503, 0.1951, 0.9599], ["Mg", 0.428, 0.4716, 0.7247], ["Ta", 0.2205, 0.4416, 0.6712], ["Ta", 0.3348, 0.5006, 0.9398], ["O", 0.3101, 0.5343, 0.745], ["O", 0.9422, 0.9104, 0.8502], ["Mg", 0.0585, 0.6589, 0.8466], ["Mg", 0.6768, 0.1699, 0.8833], ["O", 0.2411, 0.9462, 0.7585], ["O", 0.9897, 0.6597, 0.9154], ["Mg", 0.8015, 0.5359, 0.9349], ["Ta", 0.3574, 0.9434, 0.8536], ["O", 0.8256, 0.0354, 0.7511], ["Mg", 0.697, 0.0622, 0.6695], ["Ta", 0.7914, 0.9002, 0.8721], ["O", 0.7124, 0.4213, 0.7445], ["Ta", 0.7849, 0.6003, 0.7264], ["Ta", 0.503, 0.3114, 0.9325], ["Ta", 0.2665, 0.5986, 0.8777], ["O", 0.4979, 0.98, 0.8801], ["O", 0.2107, 0.0467, 0.6945], ["O", 0.1989, 0.8404, 0.6476], ["O", 0.948, 0.7247, 0.7479], ["O", 0.304, 0.6385, 0.9613], ["O", 0.1477, 0.8646, 0.8569], ["O", 0.1263, 0.2609, 0.6945], ["O", 0.5426, 0.4419, 0.8539], ["O", 0.6564, 0.3668, 0.96], ["O", 0.4202, 0.6171, 0.9067], ["Mg", 0.2501, 0.371, 0.8289], ["O", 0.8084, 0.7603, 0.7014], ["O", 0.6894, 0.0153, 0.8059], ["O", 0.8533, 0.0345, 0.692], ["O", 0.5673, 0.2992, 0.8011], ["O", 0.6857, 0.8734, 0.6487], ["O", 0.999, 0.9991, 0.6468], ["O", 0.5196, 0.178, 0.9124], ["O", 0.5441, 0.855, 0.7451], ["O", 0.0, 0.4941, 0.959], ["O", 0.8448, 0.6916, 0.96], ["O", 0.5194, 0.7289, 0.7962], ["Ta", 0.9735, 0.1461, 0.7241], ["O", 0.0302, 0.0142, 0.9603], ["Mg", 0.5454, 0.605, 0.8254], ["Ta", 0.3356, 0.5887, 0.7832], ["O", 0.0918, 0.4672, 0.8632], ["O", 0.3923, 0.4986, 0.6859], ["O", 0.8125, 0.2908, 0.7951], ["O", 0.6411, 0.7332, 0.8589], ["O", 0.0426, 0.7374, 0.8061], ["Ta", 0.9715, 0.3178, 0.9336], ["Mg", 0.6204, 0.226, 0.7301], ["Mg", 0.9904, 0.3772, 0.7788], ["O", 0.8351, 0.2263, 0.6458], ["O", 0.6143, 0.5833, 0.7403], ["O", 0.554, 0.0943, 0.7646], ["O", 0.3357, 0.1083, 0.86], ["O", 0.8322, 0.5235, 0.6936], ["O", 0.8079, 0.8429, 0.7924], ["Mg", 0.5714, 0.4373, 0.7732], ["O", 0.8208, 0.7187, 0.644], ["O", 0.1668, 0.4624, 0.8023], ["Ta", 0.1417, 0.0382, 0.866], ["O", 0.332, 0.1607, 0.6453], ["Ta", 0.1385, 0.6701, 0.9353], ["Ta", 0.1047, 0.7427, 0.7695], ["Ta", 0.4019, 0.8977, 0.7434], ["O", 0.8551, 0.5698, 0.8467], ["O", 0.1229, 0.0201, 0.9049], ["O", 0.5172, 0.016, 0.6497], ["O", 0.1589, 0.502, 0.9172]]}, "structure_after_r2scan": {"lattice_angstrom": [[9.567, 5.524, 0.0], [-9.567, 5.524, 0.0], [0.0, 0.0, 46.273]], "sites_fractional": [["Ga", 0.0007, 0.5042, 0.6055], ["Ga", 0.1736, 0.8359, 0.609], ["Ga", 0.0013, 0.9977, 0.606], ["Ga", 0.1656, 0.3279, 0.6023], ["Ga", 0.3274, 0.6614, 0.6078], ["Ga", 0.3339, 0.1637, 0.6069], ["Ga", 0.5015, 0.5007, 0.5991], ["Ga", 0.6661, 0.8376, 0.6075], ["Ga", 0.5024, 0.002, 0.6102], ["Ga", 0.6672, 0.3335, 0.6056], ["Ga", 0.836, 0.6689, 0.606], ["Ga", 0.8373, 0.1761, 0.6068], ["N", 0.1679, 0.668, 0.5924], ["N", 0.3384, 0.0001, 0.5928], ["N", 0.1664, 0.1612, 0.5911], ["N", 0.3339, 0.4994, 0.5917], ["N", 0.4967, 0.8301, 0.5947], ["N", 0.5006, 0.3334, 0.5922], ["N", 0.6671, 0.6711, 0.5925], ["N", 0.8346, 0.0039, 0.5936], ["N", 0.6667, 0.1669, 0.5925], ["N", 0.8319, 0.5021, 0.5919], ["N", 0.0048, 0.8333, 0.5928], ["N", 0.0031, 0.3381, 0.5916], ["Ga", 0.1668, 0.6677, 0.5507], ["Ga", 0.3342, 0.999, 0.5512], ["Ga", 0.1667, 0.1646, 0.5497], ["Ga", 0.3323, 0.501, 0.5492], ["Ga", 0.4991, 0.8336, 0.5516], ["Ga", 0.4998, 0.3311, 0.5496], ["Ga", 0.6687, 0.6694, 0.5497], ["Ga", 0.834, 0.0012, 0.5509], ["Ga", 0.6658, 0.1655, 0.5508], ["Ga", 0.8333, 0.5004, 0.5501], ["Ga", 0.0022, 0.8338, 0.5508], ["Ga", 0.9992, 0.3339, 0.5498], ["N", 0.0, 0.5, 0.5364], ["N", 0.1667, 0.8333, 0.5364], ["N", 0.0, 0.0, 0.5364], ["N", 0.1667, 0.3333, 0.5364], ["N", 0.3333, 0.6667, 0.5364], ["N", 0.3333, 0.1667, 0.5364], ["N", 0.5, 0.5, 0.5364], ["N", 0.6667, 0.8333, 0.5364], ["N", 0.5, 0.0, 0.5364], ["N", 0.6667, 0.3333, 0.5364], ["N", 0.8333, 0.6667, 0.5364], ["N", 0.8333, 0.1667, 0.5364], ["Ga", 0.0, 0.5, 0.4941], ["Ga", 0.1667, 0.8333, 0.4941], ["Ga", 0.0, 0.0, 0.4941], ["Ga", 0.1667, 0.3333, 0.4941], ["Ga", 0.3333, 0.6667, 0.4941], ["Ga", 0.3333, 0.1667, 0.4941], ["Ga", 0.5, 0.5, 0.4941], ["Ga", 0.6667, 0.8333, 0.4941], ["Ga", 0.5, 0.0, 0.4941], ["Ga", 0.6667, 0.3333, 0.4941], ["Ga", 0.8333, 0.6667, 0.4941], ["Ga", 0.8333, 0.1667, 0.4941], ["N", 0.1667, 0.6667, 0.4803], ["N", 0.3333, 1.0, 0.4803], ["N", 0.1667, 0.1667, 0.4803], ["N", 0.3333, 0.5, 0.4803], ["N", 0.5, 0.8333, 0.4803], ["N", 0.5, 0.3333, 0.4803], ["N", 0.6667, 0.6667, 0.4803], ["N", 0.8333, 1.0, 0.4803], ["N", 0.6667, 0.1667, 0.4803], ["N", 0.8333, 0.5, 0.4803], ["N", 0.0, 0.8333, 0.4803], ["N", 1.0, 0.3333, 0.4803], ["Ga", 0.1667, 0.6667, 0.438], ["Ga", 0.3333, 1.0, 0.438], ["Ga", 0.1667, 0.1667, 0.438], ["Ga", 0.3333, 0.5, 0.438], ["Ga", 0.5, 0.8333, 0.438], ["Ga", 0.5, 0.3333, 0.438], ["Ga", 0.6667, 0.6667, 0.438], ["Ga", 0.8333, 1.0, 0.438], ["Ga", 0.6667, 0.1667, 0.438], ["Ga", 0.8333, 0.5, 0.438], ["Ga", 0.0, 0.8333, 0.438], ["Ga", 1.0, 0.3333, 0.438], ["N", 0.0, 0.5, 0.4241], ["N", 0.1667, 0.8333, 0.4241], ["N", 0.0, 0.0, 0.4241], ["N", 0.1667, 0.3333, 0.4241], ["N", 0.3333, 0.6667, 0.4241], ["N", 0.3333, 0.1667, 0.4241], ["N", 0.5, 0.5, 0.4241], ["N", 0.6667, 0.8333, 0.4241], ["N", 0.5, 0.0, 0.4241], ["N", 0.6667, 0.3333, 0.4241], ["N", 0.8333, 0.6667, 0.4241], ["N", 0.8333, 0.1667, 0.4241], ["Ga", 0.0, 0.5, 0.3818], ["Ga", 0.1667, 0.8333, 0.3818], ["Ga", 0.0, 0.0, 0.3818], ["Ga", 0.1667, 0.3333, 0.3818], ["Ga", 0.3333, 0.6667, 0.3818], ["Ga", 0.3333, 0.1667, 0.3818], ["Ga", 0.5, 0.5, 0.3818], ["Ga", 0.6667, 0.8333, 0.3818], ["Ga", 0.5, 0.0, 0.3818], ["Ga", 0.6667, 0.3333, 0.3818], ["Ga", 0.8333, 0.6667, 0.3818], ["Ga", 0.8333, 0.1667, 0.3818], ["N", 0.1667, 0.6667, 0.368], ["N", 0.3333, 1.0, 0.368], ["N", 0.1667, 0.1667, 0.368], ["N", 0.3333, 0.5, 0.368], ["N", 0.5, 0.8333, 0.368], ["N", 0.5, 0.3333, 0.368], ["N", 0.6667, 0.6667, 0.368], ["N", 0.8333, 1.0, 0.368], ["N", 0.6667, 0.1667, 0.368], ["N", 0.8333, 0.5, 0.368], ["N", 0.0, 0.8333, 0.368], ["N", 1.0, 0.3333, 0.368], ["H", 0.3333, 1.0, 0.346], ["H", 0.1667, 0.1667, 0.346], ["H", 0.3333, 0.5, 0.346], ["H", 0.5, 0.8333, 0.346], ["H", 0.6667, 0.6667, 0.346], ["H", 0.6667, 0.1667, 0.346], ["H", 0.8333, 0.5, 0.346], ["H", 0.0, 0.8333, 0.346], ["H", 1.0, 0.3333, 0.346], ["Ga", 0.9983, 0.4969, 0.0003], ["Ga", 0.1668, 0.8335, 0.0001], ["Ga", 0.0038, 0.0, 0.9986], ["Ga", 0.1648, 0.3318, 0.0014], ["Ga", 0.33, 0.6649, 0.0005], ["Ga", 0.3333, 0.1669, 0.9997], ["Ga", 0.4985, 0.5002, 0.0023], ["Ga", 0.6652, 0.833, 0.0063], ["Ga", 0.4989, 0.9978, 0.9964], ["Ga", 0.6647, 0.3346, 0.9993], ["Ga", 0.837, 0.6706, 0.9986], ["Ga", 0.8309, 0.1663, 0.0005], ["N", 0.1642, 0.6649, 0.014], ["N", 0.3341, 0.0001, 0.0129], ["N", 0.1676, 0.1674, 0.0142], ["N", 0.331, 0.4995, 0.0149], ["N", 0.4972, 0.8306, 0.0141], ["N", 0.4996, 0.3341, 0.0143], ["N", 0.6679, 0.6668, 0.0141], ["N", 0.8342, 0.9999, 0.0134], ["N", 0.6638, 0.1666, 0.0128], ["N", 0.8329, 0.5003, 0.0131], ["N", 0.0017, 0.8341, 0.0142], ["N", 0.9988, 0.3322, 0.0145], ["Ga", 0.1659, 0.6665, 0.056], ["Ga", 0.3336, 0.0, 0.0552], ["Ga", 0.1672, 0.1667, 0.0559], ["Ga", 0.3325, 0.4999, 0.0565], ["Ga", 0.498, 0.8334, 0.0564], ["Ga", 0.4998, 0.3326, 0.0561], ["Ga", 0.6675, 0.6657, 0.0567], ["Ga", 0.8355, 0.0016, 0.0563], ["Ga", 0.6655, 0.1665, 0.0552], ["Ga", 0.8332, 0.5, 0.0554], ["Ga", 0.0005, 0.8335, 0.0557], ["Ga", 0.0002, 0.3338, 0.0563], ["N", 0.0, 0.5, 0.07], ["N", 0.1667, 0.8333, 0.07], ["N", 0.0, 0.0, 0.07], ["N", 0.1667, 0.3333, 0.07], ["N", 0.3333, 0.6667, 0.07], ["N", 0.3333, 0.1667, 0.07], ["N", 0.5, 0.5, 0.07], ["N", 0.6667, 0.8333, 0.07], ["N", 0.5, 0.0, 0.07], ["N", 0.6667, 0.3333, 0.07], ["N", 0.8333, 0.6667, 0.07], ["N", 0.8333, 0.1667, 0.07], ["Ga", 0.0, 0.5, 0.1123], ["Ga", 0.1667, 0.8333, 0.1123], ["Ga", 0.0, 0.0, 0.1123], ["Ga", 0.1667, 0.3333, 0.1123], ["Ga", 0.3333, 0.6667, 0.1123], ["Ga", 0.3333, 0.1667, 0.1123], ["Ga", 0.5, 0.5, 0.1123], ["Ga", 0.6667, 0.8333, 0.1123], ["Ga", 0.5, 0.0, 0.1123], ["Ga", 0.6667, 0.3333, 0.1123], ["Ga", 0.8333, 0.6667, 0.1123], ["Ga", 0.8333, 0.1667, 0.1123], ["N", 0.1667, 0.6667, 0.1261], ["N", 0.3333, 1.0, 0.1261], ["N", 0.1667, 0.1667, 0.1261], ["N", 0.3333, 0.5, 0.1261], ["N", 0.5, 0.8333, 0.1261], ["N", 0.5, 0.3333, 0.1261], ["N", 0.6667, 0.6667, 0.1261], ["N", 0.8333, 1.0, 0.1261], ["N", 0.6667, 0.1667, 0.1261], ["N", 0.8333, 0.5, 0.1261], ["N", 0.0, 0.8333, 0.1261], ["N", 1.0, 0.3333, 0.1261], ["Ga", 0.1667, 0.6667, 0.1684], ["Ga", 0.3333, 1.0, 0.1684], ["Ga", 0.1667, 0.1667, 0.1684], ["Ga", 0.3333, 0.5, 0.1684], ["Ga", 0.5, 0.8333, 0.1684], ["Ga", 0.5, 0.3333, 0.1684], ["Ga", 0.6667, 0.6667, 0.1684], ["Ga", 0.8333, 1.0, 0.1684], ["Ga", 0.6667, 0.1667, 0.1684], ["Ga", 0.8333, 0.5, 0.1684], ["Ga", 0.0, 0.8333, 0.1684], ["Ga", 1.0, 0.3333, 0.1684], ["N", 0.0, 0.5, 0.1822], ["N", 0.1667, 0.8333, 0.1822], ["N", 0.0, 0.0, 0.1822], ["N", 0.1667, 0.3333, 0.1822], ["N", 0.3333, 0.6667, 0.1822], ["N", 0.3333, 0.1667, 0.1822], ["N", 0.5, 0.5, 0.1822], ["N", 0.6667, 0.8333, 0.1822], ["N", 0.5, 0.0, 0.1822], ["N", 0.6667, 0.3333, 0.1822], ["N", 0.8333, 0.6667, 0.1822], ["N", 0.8333, 0.1667, 0.1822], ["Ga", 0.0, 0.5, 0.2245], ["Ga", 0.1667, 0.8333, 0.2245], ["Ga", 0.0, 0.0, 0.2245], ["Ga", 0.1667, 0.3333, 0.2245], ["Ga", 0.3333, 0.6667, 0.2245], ["Ga", 0.3333, 0.1667, 0.2245], ["Ga", 0.5, 0.5, 0.2245], ["Ga", 0.6667, 0.8333, 0.2245], ["Ga", 0.5, 0.0, 0.2245], ["Ga", 0.6667, 0.3333, 0.2245], ["Ga", 0.8333, 0.6667, 0.2245], ["Ga", 0.8333, 0.1667, 0.2245], ["N", 0.1667, 0.6667, 0.2383], ["N", 0.3333, 1.0, 0.2383], ["N", 0.1667, 0.1667, 0.2383], ["N", 0.3333, 0.5, 0.2383], ["N", 0.5, 0.8333, 0.2383], ["N", 0.5, 0.3333, 0.2383], ["N", 0.6667, 0.6667, 0.2383], ["N", 0.8333, 1.0, 0.2383], ["N", 0.6667, 0.1667, 0.2383], ["N", 0.8333, 0.5, 0.2383], ["N", 0.0, 0.8333, 0.2383], ["N", 1.0, 0.3333, 0.2383], ["H", 0.3333, 1.0, 0.2604], ["H", 0.1667, 0.1667, 0.2604], ["H", 0.3333, 0.5, 0.2604], ["H", 0.5, 0.8333, 0.2604], ["H", 0.6667, 0.6667, 0.2604], ["H", 0.6667, 0.1667, 0.2604], ["H", 0.8333, 0.5, 0.2604], ["H", 0.0, 0.8333, 0.2604], ["H", 1.0, 0.3333, 0.2604], ["O", 0.9828, 0.5132, 0.6447], ["O", 0.2767, 0.5962, 0.6456], ["O", 0.673, 0.5342, 0.8041], ["Mg", 0.527, 0.5335, 0.8846], ["O", 0.3417, 0.3368, 0.9184], ["Ta", 0.2699, 0.0816, 0.7305], ["O", 0.6207, 0.4682, 0.9121], ["O", 0.2587, 0.7073, 0.8503], ["Mg", 0.8505, 0.7072, 0.8166], ["O", 0.3743, 0.4348, 0.7976], ["O", 0.7898, 0.0511, 0.8711], ["O", 0.3639, 0.5209, 0.8543], ["Mg", 0.9546, 0.848, 0.9348], ["O", 0.8515, 0.1829, 0.9615], ["Mg", 0.1678, 0.1424, 0.6644], ["O", 0.2875, 0.7648, 0.7086], ["Mg", 0.9803, 0.2223, 0.8738], ["O", 0.032, 0.2053, 0.9134], ["Ta", 0.6652, 0.3971, 0.8333], ["O", 0.1203, 0.1775, 0.8523], ["Ta", 0.6802, 0.8728, 0.7771], ["O", 0.4315, 0.9711, 0.819], ["O", 0.8106, 0.8347, 0.9072], ["O", 0.0959, 0.4843, 0.6898], ["O", 0.7416, 0.2212, 0.6959], ["O", 0.1641, 0.8045, 0.9604], ["O", 0.6528, 0.2213, 0.8452], ["Mg", 0.1654, 0.6713, 0.6693], ["O", 0.432, 0.0474, 0.7154], ["O", 0.5009, 0.9649, 0.9594], ["O", 0.844, 0.2899, 0.9048], ["O", 0.2882, 0.7357, 0.7707], ["O", 0.6797, 0.3514, 0.6453], ["O", 0.3954, 0.2701, 0.739], ["Ta", 0.8308, 0.8475, 0.6671], ["Mg", 0.4309, 0.9518, 0.9225], ["Mg", 0.1616, 0.1598, 0.9364], ["O", 0.0976, 0.0742, 0.7421], ["O", 0.4787, 0.512, 0.9628], ["O", 0.0379, 0.5374, 0.7577], ["Mg", 0.3542, 0.0114, 0.6666], ["O", 0.1656, 0.3359, 0.9606], ["Ta", 0.614, 0.1326, 0.8018], ["O", 0.2725, 0.7516, 0.9066], ["O", 0.9832, 0.2749, 0.7443], ["O", 0.1689, 0.3002, 0.6411], ["Mg", 0.1089, 0.4607, 0.7293], ["Ta", 0.8253, 0.3709, 0.6675], ["O", 0.3471, 0.187, 0.9601], ["Mg", 0.4203, 0.4521, 0.7235], ["Ta", 0.2181, 0.4328, 0.6708], ["Ta", 0.3312, 0.4911, 0.9402], ["O", 0.294, 0.5022, 0.7439], ["O", 0.936, 0.8905, 0.8501], ["Mg", 0.0483, 0.6462, 0.8457], ["Mg", 0.669, 0.1488, 0.8831], ["O", 0.2317, 0.9154, 0.7538], ["O", 0.9819, 0.6433, 0.9153], ["Mg", 0.7931, 0.5318, 0.9345], ["Ta", 0.3486, 0.921, 0.8542], ["O", 0.8178, 0.9991, 0.75], ["Mg", 0.7012, 0.0543, 0.669], ["Ta", 0.7824, 0.8762, 0.8713], ["O", 0.7057, 0.4014, 0.7438], ["Ta", 0.776, 0.5822, 0.7262], ["Ta", 0.4984, 0.2993, 0.9323], ["Ta", 0.2601, 0.5774, 0.8779], ["O", 0.4895, 0.9594, 0.8807], ["O", 0.2091, 0.0385, 0.6937], ["O", 0.2046, 0.8353, 0.6476], ["O", 0.9374, 0.7077, 0.7481], ["O", 0.2997, 0.6304, 0.961], ["O", 0.1393, 0.8449, 0.857], ["O", 0.1208, 0.2527, 0.6964], ["O", 0.5384, 0.4193, 0.8537], ["O", 0.6527, 0.3592, 0.9598], ["O", 0.4144, 0.6041, 0.9063], ["Mg", 0.2196, 0.3605, 0.8316], ["O", 0.8006, 0.7415, 0.7009], ["O", 0.6848, 0.9954, 0.8046], ["O", 0.8543, 0.0174, 0.6919], ["O", 0.5451, 0.2655, 0.8003], ["O", 0.6851, 0.8621, 0.6482], ["O", 0.9975, 0.9868, 0.6468], ["O", 0.5134, 0.1642, 0.9125], ["O", 0.5392, 0.8329, 0.7427], ["O", 0.9979, 0.483, 0.9592], ["O", 0.8414, 0.6858, 0.9601], ["O", 0.5036, 0.7051, 0.7948], ["Ta", 0.9683, 0.1191, 0.7251], ["O", 0.027, 0.0065, 0.9605], ["Mg", 0.5315, 0.5768, 0.8244], ["Ta", 0.3222, 0.5621, 0.7819], ["O", 0.0972, 0.4267, 0.8626], ["O", 0.3888, 0.4779, 0.6845], ["O", 0.7943, 0.2785, 0.7968], ["O", 0.6367, 0.7091, 0.8571], ["O", 0.0361, 0.7155, 0.805], ["Ta", 0.9657, 0.3055, 0.9336], ["Mg", 0.6281, 0.2073, 0.7297], ["Mg", 0.9706, 0.3641, 0.7805], ["O", 0.8413, 0.2179, 0.6455], ["O", 0.6047, 0.5631, 0.7399], ["O", 0.5512, 0.0696, 0.7632], ["O", 0.3286, 0.0855, 0.8602], ["O", 0.8307, 0.5103, 0.694], ["O", 0.7897, 0.812, 0.7928], ["Mg", 0.5584, 0.4049, 0.7713], ["O", 0.8196, 0.7049, 0.6438], ["O", 0.1511, 0.4563, 0.802], ["Ta", 0.1343, 0.0188, 0.866], ["O", 0.3307, 0.1553, 0.6453], ["Ta", 0.1326, 0.6589, 0.9354], ["Ta", 0.0942, 0.7204, 0.7681], ["Ta", 0.3969, 0.8741, 0.7384], ["O", 0.8457, 0.5442, 0.8443], ["O", 0.1165, 0.0052, 0.905], ["O", 0.5219, 0.0127, 0.6494], ["O", 0.1521, 0.4894, 0.917]]}, "definitions": "The barrier for holes is the channel's valence edge less the insulator's, and that for electrons is the insulator's conduction edge less the channel's. By our own rule, the glass's valence edge passes over one filled level for every 20 anions, which in oxides usually puts it 0.2 to 0.7 eV under the highest, and with nitrogen can put it further. Its conduction edge passes over up to as many empty levels that are spread over fewer than ten atoms.", "run_times": ["r²SCAN and HSE06 on the channel's crystal (4 atoms): 11 s on 16 vCPUs (Intel Xeon).", "melt, quench and vibrations of the glass with PET-MAD, 6 runs (110 atoms): 1,496 to 3,610 s each on 4 vCPUs (AMD EPYC).", "r²SCAN relaxation of the glass in the DFT code, 6 runs (110 atoms): 138 to 618 s each on 16 vCPUs (AMD EPYC, Intel Xeon).", "levels of the glass in the DFT code, once with HSE06 and twice with dielectric-dependent PBE0, 6 runs (110 atoms): 251 to 332 s each on 16 vCPUs (AMD EPYC).", "melt and quench of the insulator on the channel with PET-MAD, 10 runs (287 atoms): 865 to 2,261 s each on 16 vCPUs (AMD EPYC, Intel Xeon).", "r²SCAN relaxation of the stack in the DFT code, 10 runs (377 atoms): 308 to 998 s each on 16 vCPUs (AMD EPYC, Intel Xeon)."]}